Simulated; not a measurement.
{"formula": "Ba2Pd", "space_group": "I4_1/amd", "property": "relaxed structure and formation energy", "method": {"name": "r²SCAN", "program": "dft", "known_error": "On alloys and other crystals with few anions or none in our tests, it missed measured formation enthalpies by 0.05 eV per atom and volumes by 1.5% on average. Its competing phases and elements may have used any of our builds. Put on one zero, their energies agreed within 0.13 meV per atom in nine of ten, but about one magnetic run in fifty ended in another state."}, "notes": ["A learned potential took the relaxation's first steps, and DFT finished it. No distortion of lower symmetry was looked for, except any that an order of spins or orbitals brings, so the crystal may be unstable against one.", "The hull is built from a list of measured and predicted phases of these elements, in the same method. Most of those were relaxed by a learned potential and then loosely by DFT, which in a few left the potential's cell as it was.", "In our tests the cohesive energies of 22 transition metals missed by 0.4 eV per atom on average, and a compound carries its elements' errors in proportion.", "The states at the Fermi level are averaged over about 0.1 eV.", "The formation energy is relative to bcc Ba and fcc Pd (ferromagnetic in r²SCAN, unlike the real metal; the moments lower that metal by about 10 meV per Pd atom)."], "structure": {"origin_choice": 2, "cell": {"a": 6.385, "c": 13.557}, "sites": [["Ba", "8e", 0, 0.25, 0.1086], ["Pd", "4a", 0, 0.75, 0.125]], "relaxed_in": "r²SCAN", "before_relaxation": {"source": "a calculated one from the Alexandria database", "space_group": "I4_1/amd", "origin_choice": 2, "cell": {"a": 6.443, "c": 13.486}, "sites": [["Ba", "8e", 0, 0.25, 0.1117], ["Pd", "4a", 0, 0.75, 0.125]]}}, "values": {"formation_energy_eV_per_atom": -0.432, "energy_above_hull_meV_per_atom": 20, "cohesive_energy_eV_per_atom": 3.16, "band_gap_eV": 0.0, "states_at_fermi_level_per_eV_per_atom": 0.6, "unenhanced_sommerfeld_coefficient_mJ_per_K2_per_mol_of_atoms": 1.41, "density_g_per_cm3": 4.58, "volume_Å3_per_atom": 46.06, "magnetic_order": "none", "dimensions_of_bonding": 3, "is_polar": false, "nearest_neighbours_Å": {"Ba–Pd": 3.17}, "neighbours": {"Ba": "3 Pd (1 at 3.17 and 2 at 3.20 Å)", "Pd": "6 Ba (2 at 3.17 and 4 at 3.20 Å) [octahedron, angles 86 to 94°]"}, "lowest_mixture_of_other_formulas": [{"formula": "Ba3Pd2", "space_group": "R-3", "share_of_atoms": 0.606, "formation_energy_eV_per_atom": -0.5, "structure_is_by_analogy": true}, {"formula": "Ba10Pd3", "space_group": "C2", "share_of_atoms": 0.394, "formation_energy_eV_per_atom": -0.328, "structure_is_from": "our own calculations"}], "energy_above_that_mixture_meV_per_atom": 0}, "notes_on_the_results": {"notes": ["The crystal lies 20 meV per atom above another structure of this formula, one from OQMD in space group R3m. That structure has a formation energy of −0.452 eV per atom and 46.3 Å³ per atom, and is listed with 12 atoms in its primitive cell. On its own mesh of k-points, that structure's gap is zero in r²SCAN.", "Another structure of this formula, one from the Materials Project in space group Pnma, lies 61 meV per atom above the crystal.", "Weak moments appear on a coarse mesh of k-points, but the finest leaves only a net 0.15 μB in its cell of 6 atoms, which counts as a trace."]}, "run_times": {"relaxation_and_ground_state": ["The learned potential PET-MAD, first guess at the structure, which DFT may not use (6 atoms): 8 s on 4 vCPUs (Intel Xeon).", "r²SCAN single point, 4 runs (6 atoms): from 10 s (147 k-points, light settings) to 24 s (147 k-points, spin-polarised, light settings) on 4 vCPUs (Intel Xeon), summing to 71 s.", "r²SCAN relaxation, 2 runs (6 atoms, spin-polarised): 21 s (147 k-points, 5 steps) and 52 s (392 k-points, 4 steps) on 16 vCPUs (Intel Xeon).", "r²SCAN single point with band energies (6 atoms, 144 k-points, bands at 99 k-points): 28 s on 4 vCPUs (Intel Xeon).", "Together these used 27 vCPU-minutes."]}}